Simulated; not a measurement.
{"formula": "MgTi4Te8", "space_group": "R-3m", "property": "relaxed structure and formation energy", "method": {"name": "r²SCAN+rVV10", "program": "dft", "known_error": "On compounds with a large volume per atom in our tests, it missed measured formation enthalpies by 0.06 eV per atom and volumes by 1.7% on average. Its competing phases and elements may have used any of our builds. Put on one zero, their energies agreed within 0.13 meV per atom in nine of ten, but about one magnetic run in fifty ended in another state."}, "notes": ["A learned potential took the relaxation's first steps, and DFT finished it. No distortion of lower symmetry was looked for, except any that an order of spins or orbitals brings, so the crystal may be unstable against one.", "The values with spin–orbit coupling rest on a further run, with no atom moved and the spins started along c. All the others leave it out.", "The hull is built from a list of measured and predicted phases of these elements, in the same method. Most of those were relaxed by a learned potential and then loosely by DFT, which in a few left the potential's cell as it was.", "In our tests the cohesive energies of 22 transition metals missed by 0.4 eV per atom on average, and a compound carries its elements' errors in proportion.", "The states at the Fermi level are averaged over about 0.1 eV.", "A label such as Ti1 counts that element's sites, in the structure's order.", "The formation energy is relative to hcp Mg, ω-Ti (lower in r²SCAN+rVV10 than its usual form) and trigonal Te.", "Our list of phases has no other structure of this formula, so none was compared.", "r²SCAN+rVV10 can give a metal moments that are too large, or that the real one lacks, and can choose the wrong order."], "caution": "Some of these results are doubtful; see the notes after them.", "values": {"formation_energy_eV_per_atom": -0.831, "energy_above_hull_meV_per_atom": 48, "cohesive_energy_eV_per_atom": 4.02, "band_gap_eV": 0.0, "states_at_fermi_level_per_eV_per_atom": 0.51, "unenhanced_sommerfeld_coefficient_mJ_per_K2_per_mol_of_atoms": 1.21, "density_g_per_cm3": 5.72, "volume_Å3_per_atom": 27.59, "magnetic_order": "ferromagnetic", "kind_of_order_is_decided_in_this_method": false, "net_moment_μB_per_formula_unit": 2.15, "formation_energy_with_spin_orbit_eV_per_atom": -0.825, "band_gap_with_spin_orbit_eV": 0.0, "states_at_fermi_level_with_spin_orbit_per_eV_per_atom": 0.53, "dimensions_of_bonding": 3, "is_polar": false, "nearest_neighbours_Å": {"Ti–Te": 2.77, "Mg–Te": 2.88}, "neighbours": {"Mg": "6 Te at 2.88 Å [MgTe₆ octahedron, angles 84 to 96°]", "Ti1": "6 Te at 2.77 Å [TiTe₆ octahedron, angles 87 to 93°]", "Ti2": "6 Te (2 at 2.78 and 4 at 2.80 Å) [TiTe₆ octahedron, angles 87 to 93°]", "Te1": "3 Ti at 2.78 Å", "Te2": "3 Ti (1 at 2.77 and 2 at 2.80 Å) and 1 Mg at 2.88 Å"}, "shortest_distances_of_other_pairs_Å": {"Ti–Ti": 3.84}, "lowest_mixture_of_other_formulas": [{"formula": "Ti5Te8", "space_group": "C2/m", "share_of_atoms": 0.5, "formation_energy_eV_per_atom": -0.867, "structure_is_from": "the Materials Project"}, {"formula": "TiTe2", "space_group": "P-3m1", "share_of_atoms": 0.346, "formation_energy_eV_per_atom": -0.83, "structure_is_from": "the Materials Project"}, {"formula": "MgTe", "space_group": "P6_3mc", "share_of_atoms": 0.154, "formation_energy_eV_per_atom": -1.029, "structure_is_from": "the Materials Project"}], "energy_above_that_mixture_meV_per_atom": 48}, "structure": {"cell": {"a": 7.68, "c": 21.069}, "sites": [["Mg", "3a", 0, 0, 0], ["Ti", "3b", 0, 0, 0.5], ["Ti", "9d", 0.5, 0, 0.5], ["Te", "6c", 0, 0, 0.2466], ["Te", "18h", 0.1653, 0.8347, 0.5802]], "relaxed_in": "r²SCAN+rVV10", "before_relaxation": {"source": "a calculated one from the Alexandria database", "space_group": "R-3m", "cell": {"a": 7.615, "c": 21.947}, "sites": [["Mg", "3a", 0, 0, 0], ["Ti", "3b", 0, 0, 0.5], ["Ti", "9d", 0.5, 0, 0.5], ["Te", "6c", 0, 0, 0.2448], ["Te", "18h", 0.166, 0.834, 0.5785]]}}, "notes_on_the_results": {"notes": ["Through its 6 Te, Mg shares edges with 6 Ti, and corners with 6 Ti. Through its 6 Te, Ti1 shares edges with 6 Ti, and corners with 6 Mg. Through its 6 Te, Ti2 shares edges with 2 Mg and 6 Ti.", "The relaxed crystal is itself among the listed phases, one built by analogy.", "The magnetic order is undecided, since the lowest states are too close to rank with confidence."]}, "run_times": {"relaxation_and_ground_state": ["The learned potential PET-MAD, first guess at the structure, which DFT may not use (13 atoms): 20 s on 4 vCPUs (Intel Xeon).", "r²SCAN+rVV10 single point, 2 runs (13 atoms): 16 s (5×5×5 k-mesh, light settings) and 22 s (3×3×3 k-mesh, spin-polarised) on 4 vCPUs (Intel Xeon).", "r²SCAN+rVV10 single point, 14 runs (spin-polarised): from 8 s (13 atoms, 5×5×5 k-mesh, light settings) to 1.7 min (52 atoms, 64 k-points, light settings) on 16 vCPUs, summing to 7.6 min.", "r²SCAN+rVV10 relaxation (13 atoms, 100 k-points, spin-polarised, 6 steps): 13 s on 16 vCPUs (AMD EPYC).", "r²SCAN+rVV10 single point (13 atoms, 5×5×5 k-mesh, spin-polarised, light settings): 3.5 min on 16 vCPUs (Intel Xeon).", "r²SCAN+rVV10 single point with band energies (13 atoms, 400 k-points, bands at 90 k-points, spin-polarised): 48 s on 16 vCPUs (AMD EPYC).", "r²SCAN+rVV10 single point with density of states (13 atoms, 4×4×4 k-mesh, 8×8×8 k-mesh for the density of states, spin-polarised): 17 s on 16 vCPUs (AMD EPYC).", "r²SCAN+rVV10+SOC single point with density of states (13 atoms, 4×4×4 k-mesh, 8×8×8 k-mesh for the density of states): 64 s on 16 vCPUs (Intel Xeon).", "Together these used 3.7 vCPU-hours."]}}